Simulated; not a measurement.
{"formula": "TaPd7", "space_group": "I4/mmm", "property": "Bader charges", "method": {"name": "r²SCAN, with Bader's analysis of the density", "program": "our DFT code", "known_error": "In our tests on over 100 crystals, our DFT code's and VASP's mean charges of an element differed by 0.01 e in the median, and by about 0.3 e at most, in perchlorates, where our DFT code's match a calculation with all the electrons."}, "notes": ["Sites are numbered by element in the order of the structure's list, and are given only where an element's atoms differ by 0.05 e or more.", "A Bader charge is not an oxidation state: in a salt it's usually smaller, and in an alloy it also counts how the atoms share the space.", "Our own script averages the atoms' charges, and gives any maximum of the density on a bond between two like atoms of a non-metal or metalloid to those atoms.", "Electrons between the atoms, as in an electride, count as an atom's unless the density has a maximum there.", "The values leave out spin–orbit coupling."], "structure": {"cell": {"a": 3.951, "c": 15.467}, "sites": [["Ta", "2a", 0, 0, 0], ["Pd", "2b", 0, 0, 0.5], ["Pd", "4e", 0, 0, 0.2518], ["Pd", "8g", 0, 0.5, 0.1208]], "relaxed_in": "r²SCAN", "starting_structure": "a calculated one from the Alexandria database"}, "values": {"mean_charges_e": {"Ta": 1.69, "Pd": -0.24}, "charges_of_unlike_sites_e": {"Pd1": -0.4, "Pd2": -0.08, "Pd3": -0.28}, "mean_basin_volumes_Å3": {"Ta": 12.5, "Pd": 15.5}}, "ground_state": {"method": "r²SCAN", "program": "our DFT code", "energy_above_hull_meV_per_atom": 20, "magnetic_order": "none"}, "run_times": {"this_property": ["Our DFT code, r²SCAN single point with Bader charges (8 atoms, 800 k-points): 20 s on 4 vCPUs (AMD EPYC)."]}}